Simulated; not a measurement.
{"material": "P6₃/mmc Ta₂AlC(0001) on P6₃/mmc Hf(0001)", "family": "joints between two conductors", "design": {"substrate": "Hf", "film": "Ta2AlC", "fit": 1}, "method": "One abrupt interface between two stoichiometric slabs in vacuum, at 0 K, with the film strained to the substrate. Indices are on the axes of each space group's standard setting. Each crystal was relaxed beforehand in r²SCAN+rVV10 in VASP. The learned potential PET-MAD ranked its faces and endings, and with D3 chose the arrangement, and but for magnetic metals and some other magnets set the film's thinning and inner displacements and each slab's far face, which DFT holds as they are. r²SCAN+rVV10 in our DFT code (PAW, 480 eV, dipole correction) relaxed up to 6 Å on each side of the interface, and the same atoms of each slab alone, for up to three pairs of endings. The values are those of the pair with the highest work of separation less the cost of its two cuts, which is the potential's less what the bare slabs gain in DFT.", "check_against_measurements": {"summary": "The works were compared with published values for 30 pairs. The 6 pairs of solid elements, whose values rest on estimated surface energies, were 0.27 J/m² off (root mean square), but the 24 of a metal on a carbide, nitride or boride, mostly measured as liquid drops and then raised by 28% (the median by which the solid metals' calculated surface energies exceed their liquids' measured surface tensions), were 1.3 J/m² too high on average, and their differences hardly beat predicting none (1.15 against 1.26 J/m²). The work functions of 41 faces, nearly all of elements, were 0.31 eV off, and 0.11 eV too low on average. Works between other compounds, and the distance, are unchecked. About a fifth of the library was added after this comparison: most of its magnets, ordered alloys and semimetals, every crystal of over 24 atoms, and those with Pr, Nd or a noble gas.", "properties": {"work of separation": {"bar": "missed, with an error in a change of 1.18 J/m², against a bar of 0.45 and 1.44 for predicting no change", "least_change_taken_as_resolved": "1.45 J/m²"}, "contact potential": {"bar": "missed, with an error in a change of 0.41 eV, against a bar of 0.30 and 0.82 for predicting no change", "least_change_taken_as_resolved": "0.45 eV"}}}, "warnings": ["Nothing tests how far the two crystals would react in time, or whether this interface could be grown. Other faces, endings or oxygen contents can give very different values."], "substrate": {"formula": "Hf", "space_group": "P6_3/mmc", "lattice_lengths_A": [3.183, 3.183, 5.022], "face": "(0001)", "cells_in_the_ending": 1, "outer_planes_before_relaxing": "Hf, Hf at 2.5 Å", "bare_work_function_eV": 4.62}, "film": {"formula": "Ta2AlC", "space_group": "P6_3/mmc", "lattice_lengths_A": [3.068, 3.068, 13.912], "face": "(0001)", "cells_in_the_ending": 1, "outer_planes_before_relaxing": "Ta, C at 1.3 Å, Ta at 2.5 Å", "on_the_relaxed_bare_face": "each element's outermost atom lies at a depth of 0.0 Å for Ta, 1.1 Å for C and 4.5 Å for Al", "note": "The lattice lengths are the unstrained crystal's, and the bare levels the strained film's.", "bare_work_function_eV": 5.02}, "fit": "1 cell of Ta₂AlC(0001) on 1 of Hf(0001), with [1-210] along [11-20], in 8.8 Å² and 13 atoms; the film is strained by +3.7% and +3.7% in the plane and −3.0% along its normal", "values": {"work_of_separation_J_per_m2": 5.0, "shortest_distance_across_A": 3.03, "contact_potential_eV": 0.4}, "standard_errors": {}, "definitions": {"work_of_separation_J_per_m2": "The energy to part the interface into two relaxed slabs, with the film still strained.", "shortest_distance_across_A": "The shortest distance between an atom of the substrate and one of the film.", "contact_potential_eV": "The film's work function less the substrate's, on the bare faces that join."}, "search": ["the learned potential PET-MAD, with D3's dispersion, relaxed 32 placings of 2 pairs of endings, and has a work of separation of 5.39 J/m² for this one", "Hf ends, before relaxing and in one cell of its face, in Hf, Hf at 2.5 Å", "Ta₂AlC ends, before relaxing and in one cell of its face, in Ta, C at 1.3 Å, Ta at 2.5 Å"], "other_endings": ["in the same DFT with Ta₂AlC ending in Al, Ta at 2.2 Å, which ranks 0.44 J/m² behind: contact potential −0.41 eV and work of separation 4.63 J/m², with a bare work function of 4.21 eV for Ta₂AlC and Al–Hf nearest across (its joined cell's furthest atom, of Hf, moved 0.04 Å)"], "bonding": "shortest distance across 3.03 Å (Ta–Hf, the film's atom first); contacts within 1.17 times their covalent radii and 0.7 Å of both atoms' shortest: Ta–Hf 34.2 per nm² at 3.03–3.37 Å", "structure": {"cell_A": [[3.183, 0.0, 0.0], [-1.591, 2.756, 0.0], [0.0, 0.0, 38.4]], "symbols": "Hf Hf Hf Hf Hf Al Ta C Ta Al Ta C Ta", "substrate_atoms": 5, "positions_from_the_learned_potential_A": [[1.59, 0.92, 7.26], [-0.0, 1.84, 9.68], [1.59, 0.92, 12.24], [0.0, 1.83, 14.75], [1.59, 0.91, 17.3], [1.62, 0.89, 31.14], [0.02, 1.81, 28.97], [-1.57, 2.73, 27.77], [1.61, 0.89, 26.55], [0.02, 1.81, 24.38], [1.61, 0.89, 22.22], [-1.57, 2.73, 20.99], [0.03, 1.81, 19.79]], "relaxed_positions_A": [[1.59, 0.92, 7.26], [-0.0, 1.84, 9.68], [1.59, 0.92, 12.24], [0.05, 1.81, 14.73], [1.72, 0.84, 17.26], [1.42, 1.01, 31.14], [-0.18, 1.93, 28.97], [-1.77, 2.85, 27.77], [1.42, 1.01, 26.55], [-0.18, 1.93, 24.38], [1.42, 1.01, 22.21], [-1.78, 2.86, 20.99], [-0.21, 1.95, 19.78]], "largest_force_eV_per_A": 0.025}, "run_times": ["structure search with the learned potential PET-MAD and D3 (13 atoms): 71 s on 16 vCPUs (AMD EPYC).", "r²SCAN+rVV10 relaxation of a slab in our DFT code, 5 runs (5 to 13 atoms): 20 to 74 s each on 16 vCPUs (Intel Xeon).", "r²SCAN+rVV10 single point of a slab in our DFT code, 5 runs (5 to 13 atoms): 6 to 40 s each on 16 vCPUs (AMD EPYC, Intel Xeon)."]}